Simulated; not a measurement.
{"formula": "Cd4SeS3", "space_group": "R3m", "property": "point defect", "of": {"defect": "S vacancy", "site": ["S", "3a", 0, 0, 0.5582]}, "method": {"name": "r²SCAN+rVV10 supercell at one k-point, searched from several starting structures in PBEsol, corrected for its size, and set against HSE06's band edges", "program": "VASP 6.6.1, with our DFT code for the band edges and the permittivity, and pydefect 0.10.1 for the correction", "known_error": "Seven anion vacancies' levels were 0.6 eV from measured ones on average; formation energies were 0.5 eV off for Schottky and Frenkel pairs, nearly all in halides, and a like calculation of neutral oxygen vacancies was 0.8 eV off."}, "notes": ["The remaining notes are on the crystal's structure and ground state.", "The gap in r²SCAN+rVV10 is typically 20 to 30% too narrow, by our tests."], "caution": "Some of these results are doubtful; see the notes after them.", "structure": {"cell": {"a": 4.179, "c": 40.993}, "sites": [["Cd", "3a", 0, 0, 0], ["Cd", "3a", 0, 0, 0.2447], ["Cd", "3a", 0, 0, 0.4964], ["Cd", "3a", 0, 0, 0.7481], ["Se", "3a", 0, 0, 0.3091], ["S", "3a", 0, 0, 0.0617], ["S", "3a", 0, 0, 0.5582], ["S", "3a", 0, 0, 0.8099]], "relaxed_in": "r²SCAN+rVV10", "starting_structure": "a calculated one from the Alexandria database"}, "values": {"host_band_gap_eV": 1.71, "stable_charges": [2, 0], "further_charges_may_be_stable": true, "transition_levels": [{"charges": "+2/0", "above_valence_band_eV": 0.84, "below_conduction_band_eV": 0.87}], "formation_energy_with_fermi_level_at_valence_band_top_eV": {"+2": -0.33, "0": 1.36}, "formation_energy_with_fermi_level_in_mid_gap_eV": 1.36, "growth_for_these_energies": {"favours_the_defect": "most", "chemical_potentials_from_elements_at_0_K_eV": {"S": -1.57}, "in_equilibrium_with": ["the phases into which the crystal would decompose, in its place", "elemental Cd", "solid CdSe from the Materials Project"]}, "opposite_growth": {"chemical_potentials_from_elements_at_0_K_eV": {"S": -0.12}, "in_equilibrium_with": ["the phases into which the crystal would decompose, in its place", "elemental Se", "solid CdS from the Materials Project"], "adds_to_formation_energy_eV": 1.45}}, "ground_state": {"method": "r²SCAN+rVV10", "program": "our DFT code", "energy_above_hull_meV_per_atom": 7, "magnetic_order": "none"}, "notes_on_the_results": {"notes": ["Charges from +2 to 0 were calculated, in a supercell of 56 atoms whose images lie 11.1 Å apart. There, at one mean-value k-point, away from Γ, VASP relaxed nine defect structures with PBEsol, and then, with r²SCAN+rVV10, the best at each charge that the defect held. A relaxation stops, often at its first step in the second functional, once it is predicted to gain under 4 meV more in the first or 8 meV in the second, and that gain is counted. One that runs out of steps may have up to 50 meV left. The size correction (after Kumagai and Oba) uses a static permittivity of 9.2. Of three sites it is on the one that is lowest at a charge of +2, by 0.11 and 0.14 eV in PBEsol. Its other charges were started only there, and on another site its levels may differ.", "Aligned by the mean electrostatic potential, HSE06's valence-band top lies 0.31 eV below r²SCAN+rVV10's, and its conduction-band bottom 0.26 eV above r²SCAN+rVV10's, whose gap is 1.15 eV with the supercell's settings. Unless it is said below, a deep level stays put while those edges move, so its depth changes by that edge's shift.", "The level (+2/0) takes more than one electron at once (negative U), and there the charge +1 lies 0.54 eV higher with its electron self-trapped (and its self-interaction taken out).", "At a charge of +2, its 4 nearest Cd (at first 2.54 Å away) move about 0.65 Å outwards. At a charge of 0, its 4 nearest Cd (at first 2.54 Å away) move by up to 0.6 Å outwards and 0.6 Å inwards.", "These energies put the crystal 7 meV per atom above its competing phases of other formulas, which is within the functional's error, so it is taken as level with them, which narrows the chemical potentials' range or fixes them.", "No run was made at a negative charge, since the search stops where PBEsol shows no level of the defect's own for more electrons, so such a state isn't ruled out.", "These further numbers aren't settled. The distortion that traps the electron costs 1.08 eV, so that its light would peak at 0.30 eV.", "With the Fermi level at the valence-band top, the formation energy is 1.05 eV at a charge of +1. By these runs that charge is never stable.", "With the Fermi level less than 0.17 eV above the valence-band top its energy is below zero, so it would form until it had pushed the Fermi level back.", "The remaining notes are on the crystal's structure and ground state.", "Another structure of this formula, one from Alexandria in space group Pmn2_1, lies 5 meV per atom below the crystal."]}, "run_times": {"this_property": ["Our DFT code, r²SCAN single point, 2 runs (8 atoms): 6 s (64 k-points) and 13 s (196 k-points) on 4 vCPUs (AMD EPYC).", "Our DFT code, r²SCAN single point with band energies, 3 runs (8 atoms): from 8 s (64 k-points, bands at 7 k-points) to 15 s (64 k-points, bands at 41 k-points) on 4 vCPUs (AMD EPYC), summing to 33 s.", "Our DFT code, HSE06 single point (8 atoms, 100 k-points): 40 s on 16 vCPUs (AMD EPYC).", "Our DFT code, r²SCAN DFPT Γ-point phonons, permittivity and Born charges with their ground state (8 atoms, 128 k-points, 432-point k-mesh for the density and further k-points of its own for the field's response): 83 s on 16 vCPUs (AMD EPYC).", "pydefect, finite-size charge corrections, 11 runs: 2 to 3 s each on 4 vCPUs, summing to 25 s.", "Its runs, timed or not, include those on the perfect crystal, and any on an element, but not those behind its hull of competing phases."]}}